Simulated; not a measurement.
{"formula": "UHBr6", "space_group": "P-1", "property": "Bader charges", "method": {"name": "r²SCAN+rVV10, with Bader's analysis of the density", "program": "our DFT code", "known_error": "In our tests on over 100 crystals, our DFT code's and VASP's mean charges of an element differed by 0.01 e in the median, and by about 0.3 e at most, in perchlorates, where our DFT code's match a calculation with all the electrons."}, "notes": ["Sites are numbered by element in the order of the structure's list, and are given only where an element's atoms differ by 0.05 e or more.", "A Bader charge is not an oxidation state: in a salt it's usually smaller, and in an alloy it also counts how the atoms share the space.", "Our own script averages the atoms' charges, and gives any maximum of the density on a bond between two like atoms of a non-metal or metalloid to those atoms.", "The values leave out spin–orbit coupling.", "The remaining notes are on the crystal's structure and ground state.", "A partly filled 5f shell has several states in r²SCAN, and a calculation can end in one that is up to 0.1 eV per atom above the lowest, with another gap and another ranking of the magnetic orders.", "The ground state's moments on uranium are the spins alone, without the orbital moments that spin–orbit coupling brings. The real moments on uranium, and their order, may be quite different, or they may vanish.", "r²SCAN puts the filled 5f levels of uranium too high and the empty ones too low, so the real gap may be much wider than r²SCAN's, as it was by 1.5 to 2 eV in our tests of three dioxides.", "With spin–orbit coupling a gap in r²SCAN+rVV10 is usually too narrow, so it needn't be nearer the real one than the gap without.", "r²SCAN+rVV10 can choose the wrong magnetic order, or give one to a crystal that really has none."], "caution": "The crystal's structure or ground state is in some doubt; see the notes after the results.", "values": {"mean_charges_e": {"U": 2.25, "H": 0.29, "Br": -0.42}, "charges_of_unlike_sites_e": {"Br1": -0.45, "Br2": -0.38, "Br3": -0.44}, "mean_basin_volumes_Å3": {"U": 18.8, "H": 3.7, "Br": 37.0}}, "structure": {"cell": {"a": 6.845, "b": 7.243, "c": 6.737, "alpha": 64.06, "beta": 59.81, "gamma": 61.58}, "sites": [["U", "1a", 0, 0, 0], ["H", "1c", 0, 0.5, 0], ["Br", "2i", 0.0911, 0.7542, 0.3901], ["Br", "2i", 0.2319, 0.2743, 0.9221], ["Br", "2i", 0.4094, 0.7567, 0.751]], "relaxed_in": "r²SCAN+rVV10", "starting_structure": "a calculated one from the Alexandria database"}, "ground_state": {"method": "r²SCAN+rVV10", "program": "our DFT code", "energy_above_hull_meV_per_atom": 8, "magnetic_order": "antiferromagnetic"}, "notes_on_the_results": {"notes": ["The remaining notes are on the crystal's structure and ground state.", "The crystal's relaxation moved far from the starting structure."]}, "run_times": {"this_property": ["Our DFT code, r²SCAN+rVV10 single point with Bader charges (16 atoms, 96 k-points, spin-polarised): 80 s on 16 vCPUs (Intel Xeon)."]}}